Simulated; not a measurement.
{"formula": "HfO2", "space_group": "Pca2_1", "property": "point defect", "of": {"defect": "Gd on Hf's site"}, "method": {"name": "DD-RSH-CAM supercell at one k-point, with the atoms relaxed from where r²SCAN left them after a search in PBEsol, and corrected for its size, with r²SCAN's changes of energy in a larger supercell of 192 atoms, with the 4f electrons of Gd held in the core, as many as Gd³⁺ has", "program": "VASP 6.6.1, with our DFT code for the band gap and the permittivities, and pydefect 0.10.1 for the correction", "known_error": "This sort of defect wasn't checked systematically, but donors' levels deeper than 0.1 eV were 0.4 eV from measured ones on average, and anion vacancies' 0.2 eV; any level at which the 4f shell of Gd gains or loses an electron is missing, and so is any charge that needs one; those tests had no larger supercell and no relaxation in the hybrid. This method failed a later check on impurities of many sorts, though it would have passed without the cases in Ge. It missed 6 of 24 measured levels, and we allowed at most a fifth. With each missed one put at a band edge, it was off by 19% of the gap on average, and a guess of mid-gap by 28%. That leaves out 82 more, which it hadn't settled or hadn't been run for. Of the 17 in hosts other than Ge it missed 3, and was off by 14%, against that guess's 25%."}, "notes": ["Charges from +1 to −1 were calculated, in a supercell of 96 atoms whose images lie 10.5 Å apart. There, at one mean-value k-point, away from Γ, VASP relaxed 25 defect structures with PBEsol, and then, with r²SCAN, the best at each charge that the defect held. A relaxation stops, often at its first step in the second functional, once it is predicted to gain under 4 meV more in the first or 8 meV in the second, and that gain is counted. One that runs out of steps may have up to 50 meV left. The size correction (after Kumagai and Oba) uses a static permittivity of 19 to 24 by axis.", "VASP then relaxed the perfect cell and three of the defect's structures in DD-RSH-CAM, on the same lattice. The perfect cell's atoms moved by up to 0.05 Å, which gained 0.15 eV, and the defect's structures were given the same moves beforehand. The valence-band top is the perfect cell's highest level, moved by r²SCAN's step from its k-point to the true top. The gap of 7.19 eV is DD-RSH-CAM's by our DFT code on r²SCAN's structure, plus the 0.07 eV by which relaxing widened it at the cell's k-point. These values leave out spin–orbit coupling, which narrows the ground state's gap by 0.05 eV. DD-RSH-CAM's share of exact exchange falls from 100% at short range to 21% at long range, which is the inverse of the crystal's electronic permittivity, and is half way between at 0.3 Å. Where a band edge is made of d levels whose shell isn't full, DD-RSH-CAM's gap can be far too wide: by 1 to 3 eV in the monoxides from MnO to NiO (Liu et al., 2020, J. Phys.: Condens. Matter 32, 015502). In our tests it is 0.7 eV too wide in TiO₂, whose shell is empty, and in LiCoO₂, whose cobalt has no moment, it is 6.5 eV where HSE06 gives 4.2.", "The 4f electrons of Gd are held in the core, so any band edge, level or trapping that they would bring is left out.", "This Gd has no valence electron left to give once the defect's charge is −1, so at +1 the further holes are on the host's atoms, some of which may have formed a new bond. Only the nearest neighbours are listed, so longer bonds may be left out.", "The remaining notes are on the crystal's structure and ground state.", "The gap in r²SCAN is typically 20 to 30% too narrow, by our tests."], "caution": "Some of these results are doubtful; see the notes after them.", "structure": {"cell": {"a": 5.247, "b": 5.031, "c": 5.06}, "sites": [["Hf", "4a", 0.0325, 0.233, 0], ["O", "4a", 0.133, 0.43, 0.3602], ["O", "4a", 0.2321, 0.9611, 0.7499]], "relaxed_in": "r²SCAN", "starting_structure": "a calculated one from the Materials Project"}, "values": {"host_band_gap_eV": 7.19, "stable_charges": [1, 0, -1], "transition_levels": [{"charges": "+1/0", "above_valence_band_eV": 1.43, "below_conduction_band_eV": 5.76}, {"charges": "0/-1", "above_valence_band_eV": 1.48, "below_conduction_band_eV": 5.71}], "capture_of_a_carrier": {"charge_before": 0, "captures": "electron", "zero_phonon_line_eV": 5.71, "relaxation_energy_eV": 1.31, "mean_phonon_energy_meV": 49, "huang_rhys_factor": 26.8, "classical_barrier_to_nonradiative_capture_eV": 3.7, "emission_peak_if_radiative_eV": 4.4, "emission_width_at_300_K_eV": 0.69}}, "ground_state": {"method": "r²SCAN", "program": "our DFT code", "energy_above_hull_meV_per_atom": 20, "magnetic_order": "none"}, "notes_on_the_results": {"notes": ["With r²SCAN, VASP also relaxed the states that are stable or nearly so in a larger supercell, of 192 atoms whose images lie 14.3 Å apart, and corrected them likewise. That changed their energies by 0.00 eV at +1, −0.06 eV at 0 and −0.02 eV at −1. DD-RSH-CAM wasn't run in that cell, and its energies at those charges are given the same changes.", "As the Fermi level rises through the gap, the defect's charge goes from +1 to 0, then −1. (+1/0) lies 1.43 eV above the valence-band top and 5.76 eV below the conduction-band bottom. (0/−1) lies 1.48 eV above the valence-band top and 5.71 eV below the conduction-band bottom.", "Counting from the valence-band top, the study from r²SCAN's energies, in HSE06's gap of 6.1 eV, has (+1/0) unsettled at 0.21 eV; (0/−1) at 0.85 eV. That puts (0/−1) 5.23 eV below HSE06's conduction-band bottom. That study's energy at a charge of 0 isn't plain r²SCAN's, whose self-interaction tends to spread a carrier. The trapped hole's energy is taken from its orbital, as calculated in the same structure without that carrier.", "At a charge of −1, it has 7 O at 2.16 to 2.38 Å, where Hf had 7 O at 2.03 to 2.29 Å. At a charge of 0, with one unpaired electron and 73% of the atoms' spin on one O, it has 7 O at 2.16 to 2.43 Å, where Hf had 7 O at 2.03 to 2.29 Å. At a charge of +1, it has 7 O at 2.12 to 2.40 Å, where Hf had 7 O at 2.03 to 2.29 Å, and lies 0.3 Å off the site, and one O atom has moved 1.0 Å off its site.", "The defect's own relaxation in DD-RSH-CAM gained 0.08 eV at +1, 0.10 eV at 0 and 0.02 eV at −1. With self-interaction taken out, the study in r²SCAN traps a hole 0.85 eV from the valence-band top, at a charge of 0. Methods can differ by half an eV or more on such a carrier, even on one structure.", "At a charge of 0 the defect can capture an electron from the conduction-band bottom, which frees 5.71 eV. The atoms then move, by 3.5 amu^½ Å in mass-weighted distance, and give 1.31 eV to phonons, so the emission peaks at 4.40 eV. Of that relaxation, 0.32 eV is the correction for the cell's size, mostly for the ions' polarisation beyond it. The motion and its forces are only those within the cell. By the forces that set off that motion, the phonons' mean energy is 49 meV, and so the Huang–Rhys factor is 27. That makes the band 0.59 eV wide at half its height in the cold, and 0.69 eV at 300 K. The two states' parabolas cross 3.7 eV up, which is the classical barrier to capture without light. Any error in DD-RSH-CAM's gap passes into these energies. Stiff modes rule the phonons' mean energy, so the Huang–Rhys factor is a lower bound. This isn't the light of a transition within Gd's own d or f shells, which wasn't calculated. This hybrid's light wasn't checked against measurement.", "The charge 0 is stable by only 0.03 eV, which is within this method's error, so it may not be stable at all. In the study in r²SCAN, the last hole at a charge of +1 is bound hardly more deeply, if at all, than one that traps itself in the perfect crystal, which gains 0.56 eV with its self-interaction avoided. So it may belong or pass to the host, and that charge may not be stable.", "The remaining notes are on the crystal's structure and ground state.", "The crystal lies 20 meV per atom above another structure of this formula, a measured one (COD 1528988) in space group P2_1/c."]}, "run_times": {"this_property": ["Our DFT code, r²SCAN DFPT permittivity and Born charges with their ground state (12 atoms, 96 k-points, further k-points of its own for the field's response): 10 s on 16 vCPUs (AMD EPYC).", "Our DFT code, RPA@r²SCAN dielectric matrix at one q-point with its ground state (12 atoms, 4 k-points, 1,199 empty bands, 150 eV screening cutoff): 20 s on 16 vCPUs (AMD EPYC).", "Our DFT code, DD-RSH-CAM single point (12 atoms, 36 k-points): 30 s on 16 vCPUs (AMD EPYC).", "Our DFT code, DD-RSH-CAM's screened stand-in single point with band energies (12 atoms, 36 k-points, bands at 10 k-points): 87 s on 16 vCPUs (AMD EPYC).", "Our DFT code, r²SCAN single point (12 atoms, 96 k-points): 13 s on 4 vCPUs (AMD EPYC).", "Our DFT code, HSE06 single point with band energies (12 atoms, 36 k-points, bands at 10 k-points): 60 s on 16 vCPUs (AMD EPYC).", "Our DFT code, r²SCAN single point with band energies (12 atoms, 128 k-points, bands at 4 k-points): 17 s on 4 vCPUs (AMD EPYC).", "Our DFT code, r²SCAN DFPT Γ-point phonons, permittivity and Born charges with their ground state (12 atoms, 96 k-points, further k-points of its own for the field's response): 32 s on 16 vCPUs (AMD EPYC).", "pydefect, finite-size charge corrections, 41 runs: 2 to 5 s each on 4 vCPUs, summing to 2.1 min.", "Its runs, timed or not, include those on the perfect crystal, and the semilocal search for the defect's structures."]}}